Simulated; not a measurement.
{"material": "amorphous Ho₀.₉Zr₀.₁O₁.₁₃N₀.₂₈ on GaN", "family": "amorphous insulators on GaN and silicon carbide", "design": {"channel": "GaN", "host": "Ho", "guest": "Zr", "share": 0.1, "nitrogen": 0.2}, "what": "one cell of amorphous Ho₀.₉Zr₀.₁O₁.₁₃N₀.₂₈", "formula": "Ho37Zr4N11O47", "method": "Quenched from the melt with the learned potential PET-MAD, which also gave the vibrations, and relaxed with its cell in r²SCAN (our DFT code). The gap with vibrations is from one snapshot, so its difference from the gap at rest is noisy. A gap is at Γ. It passes over one filled level for every 20 anions, and up to as many empty ones that are spread over fewer than ten atoms. The optical permittivity is from r²SCAN in VASP.", "check_against_measurements": {"summary": "Barriers for holes were compared with 18 photoemission values from three groups, mostly of simple oxides on GaN. A change of insulator within one group's values was 0.63 eV off, against 1.03 eV for predicting no change, but among the metal oxides alone it was hardly better than predicting no change. Barriers for electrons failed the same check (1.6 eV off, no better than no change), and oxynitrides, the interface's own dipole and the other properties are unchecked.", "properties": {"barrier for holes": {"bar": "missed, with an error in a change of 0.63 eV, where 0.5 was allowed and predicting no change gives 1.03", "least_change_taken_as_resolved": "0.65 eV"}}, "failed": {"barrier for electrons": "an error in a change of 1.63 eV, against a bar of 0.50 and 1.60 for predicting no change"}}, "known_limit": "Against 12 measured cases on GaN and SiC, ten of this method's conduction edges were within about 0.8 eV, as often high as low. MgO's was about 3 eV too low, and that of an oxide of Al and Ti 1.5 eV too high. So a change in the barrier for electrons between insulators was no better than predicting none. Where our DFT code holds a lanthanide's 4f shell in the core, it uses pslibrary's PAW files with an added f projector. That projector was set by agreement with VASP, so a repeat in VASP isn't wholly independent.", "caveats": ["The learned potential treated Ho as Y. DFT has Ho with its 4f shell in the core, so the edges leave out any 4f levels.", "By our own rule, a cell is partly crystallised if its cations' strongest Bragg peak is over half a perfect crystal's. Glassy ones have 0.15 to 0.4 of it, and some lie between.", "The hybrid's gaps of these glasses can miss those of real films by about 2 eV either way. Silica's is 9.9 eV against a measured 8.9 (Afanas'ev and Stesmans, 2000), and MgO's barriers on GaN are 2.3 eV for holes and 0.1 for electrons, against a measured 1.2 and 2.8 (Supardan and colleagues, 2019)."], "quench_ps": 13.8, "partly_crystallised": false, "density_g_cm3": 8.324, "optical_permittivity_zz": 4.423, "gap_ev": {"r2scan": 2.84, "hse06": 3.591, "dielectric_dependent_pbe0": 4.132, "dielectric_dependent_pbe0_with_vibrations": 3.916}, "cations": {"Ho": {"anions_around": 6.0, "median_bond_angstrom": 2.291}, "Zr": {"anions_around": 5.25, "median_bond_angstrom": 2.121}}, "largest_force_left_ev_angstrom": 0.023, "structure_from_learned_potential": {"lattice_angstrom": [[11.473, 0.0, 0.0], [0.0, 11.473, 0.0], [0.0, 0.0, 11.473]], "sites_fractional": [["O", 0.1554, 0.5996, 0.3128], ["Ho", 0.8086, 0.9725, 0.1206], ["Ho", 0.0283, 0.3719, 0.6822], ["Ho", 0.5346, 0.7123, 0.5158], ["O", 0.2296, 0.8788, 0.9359], ["O", 0.9294, 0.2565, 0.8504], ["O", 0.3684, 0.6123, 0.4866], ["Ho", 0.0049, 0.5573, 0.4392], ["Ho", 0.2968, 0.5094, 0.6473], ["Ho", 0.0744, 0.5833, 0.9124], ["O", 0.1065, 0.0307, 0.378], ["N", 0.0819, 0.2096, 0.5616], ["Ho", 0.8384, 0.7363, 0.9599], ["Ho", 0.1157, 0.0162, 0.1889], ["O", 0.1689, 0.8453, 0.598], ["O", 0.6384, 0.2577, 0.5551], ["O", 0.117, 0.0841, 0.9997], ["O", 0.4375, 0.3217, 0.3048], ["Ho", 0.7442, 0.3897, 0.4562], ["N", 0.1305, 0.2601, 0.2059], ["Ho", 0.4878, 0.0165, 0.6726], ["Ho", 0.3249, 0.77, 0.0598], ["O", 0.2205, 0.6504, 0.776], ["O", 0.6545, 0.6715, 0.355], ["N", 0.8123, 0.9627, 0.9235], ["Ho", 0.8111, 0.3966, 0.9027], ["O", 0.6922, 0.0243, 0.6675], ["Ho", 0.5223, 0.0048, 0.2532], ["O", 0.9308, 0.5031, 0.7976], ["Ho", 0.016, 0.243, 0.037], ["N", 0.3683, 0.2209, 0.9935], ["O", 0.2175, 0.3554, 0.7529], ["Ho", 0.317, 0.2362, 0.1839], ["O", 0.6865, 0.4997, 0.8045], ["O", 0.9214, 0.1205, 0.1826], ["N", 0.4348, 0.8276, 0.3708], ["O", 0.9874, 0.8845, 0.1008], ["Ho", 0.3041, 0.8215, 0.7581], ["O", 0.6728, 0.2597, 0.8282], ["Zr", 0.3187, 0.6894, 0.3351], ["N", 0.2927, 0.0383, 0.729], ["Ho", 0.7931, 0.5894, 0.6665], ["Ho", 0.0271, 0.936, 0.899], ["O", 0.4078, 0.3425, 0.5851], ["Zr", 0.5952, 0.7455, 0.2099], ["O", 0.9075, 0.6727, 0.3012], ["Ho", 0.2933, 0.9626, 0.412], ["O", 0.6475, 0.1045, 0.1128], ["O", 0.6416, 0.598, 0.1089], ["Ho", 0.5932, 0.8794, 0.9386], ["O", 0.3259, 0.0497, 0.2396], ["N", 0.9272, 0.7038, 0.5595], ["Ho", 0.7314, 0.0835, 0.4837], ["N", 0.115, 0.5334, 0.5954], ["O", 0.8318, 0.2188, 0.4003], ["O", 0.3215, 0.4293, 0.1268], ["O", 0.4919, 0.8728, 0.1131], ["N", 0.4037, 0.0993, 0.5015], ["O", 0.4349, 0.4861, 0.7985], ["Ho", 0.0226, 0.2331, 0.369], ["O", 0.4283, 0.6462, 0.2022], ["O", 0.6811, 0.4011, 0.2741], ["O", 0.5054, 0.036, 0.8736], ["O", 0.118, 0.4052, 0.9849], ["O", 0.6941, 0.7385, 0.8372], ["Ho", 0.8054, 0.116, 0.8029], ["Ho", 0.1413, 0.4588, 0.1719], ["Ho", 0.8079, 0.786, 0.4196], ["Ho", 0.5088, 0.4622, 0.1859], ["N", 0.9388, 0.6007, 0.0575], ["Ho", 0.3141, 0.3907, 0.9316], ["Ho", 0.3005, 0.0607, 0.9162], ["O", 0.7109, 0.8101, 0.0854], ["Ho", 0.7557, 0.2315, 0.2186], ["O", 0.6384, 0.5121, 0.5693], ["Ho", 0.2635, 0.2064, 0.6333], ["O", 0.5418, 0.4031, 0.0083], ["Ho", 0.0473, 0.0096, 0.5676], ["Zr", 0.4864, 0.2439, 0.4518], ["O", 0.8395, 0.3443, 0.0838], ["Ho", 0.0507, 0.7208, 0.1814], ["N", 0.9792, 0.7586, 0.8168], ["O", 0.4468, 0.7452, 0.9119], ["O", 0.7031, 0.763, 0.5824], ["O", 0.4598, 0.8349, 0.6531], ["O", 0.2147, 0.8257, 0.2406], ["O", 0.955, 0.0084, 0.7326], ["Ho", 0.5603, 0.5854, 0.9117], ["O", 0.883, 0.4458, 0.5628], ["O", 0.1858, 0.6394, 0.0635], ["O", 0.9498, 0.4211, 0.3119], ["Ho", 0.5573, 0.2062, 0.972], ["Ho", 0.5721, 0.3838, 0.6986], ["Ho", 0.8226, 0.524, 0.1924], ["O", 0.8693, 0.9537, 0.506], ["Zr", 0.0715, 0.7045, 0.6598], ["O", 0.6093, 0.1464, 0.3483], ["O", 0.6921, 0.9078, 0.2938], ["Ho", 0.8164, 0.8642, 0.6976]]}, "structure_after_r2scan": {"lattice_angstrom": [[11.279, 0.13, -0.009], [0.13, 11.582, 0.285], [-0.009, 0.285, 11.268]], "sites_fractional": [["O", 0.1592, 0.5923, 0.3129], ["Ho", 0.8107, 0.9752, 0.1306], ["Ho", 0.0251, 0.3681, 0.6953], ["Ho", 0.5383, 0.7148, 0.5138], ["O", 0.2245, 0.8835, 0.9298], ["O", 0.9225, 0.2541, 0.8549], ["O", 0.3694, 0.6194, 0.4978], ["Ho", 0.0078, 0.5509, 0.4456], ["Ho", 0.2984, 0.5104, 0.6494], ["Ho", 0.0654, 0.5878, 0.911], ["O", 0.1153, 0.0323, 0.3825], ["N", 0.0749, 0.2181, 0.5566], ["Ho", 0.8344, 0.7458, 0.9671], ["Ho", 0.1284, 0.0066, 0.1941], ["O", 0.1737, 0.8467, 0.5848], ["O", 0.642, 0.2567, 0.5528], ["O", 0.1164, 0.0824, 0.0017], ["O", 0.4156, 0.3379, 0.3107], ["Ho", 0.7594, 0.3799, 0.4584], ["N", 0.1395, 0.2675, 0.204], ["Ho", 0.4897, 0.0194, 0.6675], ["Ho", 0.3191, 0.7701, 0.0536], ["O", 0.2273, 0.6542, 0.7742], ["O", 0.6596, 0.6829, 0.3539], ["N", 0.8035, 0.9605, 0.9253], ["Ho", 0.7982, 0.3884, 0.9097], ["O", 0.6913, 0.0231, 0.6626], ["Ho", 0.5247, 0.9992, 0.2541], ["O", 0.9231, 0.4986, 0.8082], ["Ho", 0.0195, 0.2454, 0.0427], ["N", 0.3652, 0.2155, 0.9862], ["O", 0.217, 0.3437, 0.7477], ["Ho", 0.3256, 0.2314, 0.1826], ["O", 0.6786, 0.502, 0.8059], ["O", 0.9168, 0.1257, 0.1745], ["N", 0.4423, 0.8231, 0.3613], ["O", 0.9882, 0.8849, 0.1058], ["Ho", 0.3029, 0.8263, 0.7534], ["O", 0.6679, 0.2599, 0.8244], ["Zr", 0.3145, 0.6919, 0.3397], ["N", 0.2754, 0.0401, 0.7138], ["Ho", 0.7953, 0.5854, 0.6666], ["Ho", 0.0248, 0.9378, 0.9058], ["O", 0.4092, 0.3461, 0.5856], ["Zr", 0.5782, 0.7333, 0.2072], ["O", 0.9091, 0.6675, 0.3054], ["Ho", 0.302, 0.9583, 0.4336], ["O", 0.64, 0.0783, 0.1055], ["O", 0.6173, 0.5971, 0.087], ["Ho", 0.5959, 0.8886, 0.9482], ["O", 0.3271, 0.0463, 0.2432], ["N", 0.93, 0.6981, 0.5561], ["Ho", 0.7329, 0.0722, 0.4669], ["N", 0.1142, 0.5353, 0.6092], ["O", 0.8268, 0.2124, 0.3886], ["O", 0.3375, 0.4271, 0.1024], ["O", 0.4852, 0.8692, 0.1114], ["N", 0.4081, 0.1043, 0.4978], ["O", 0.4361, 0.4807, 0.8074], ["Ho", 0.0188, 0.2304, 0.3616], ["O", 0.4175, 0.6362, 0.2085], ["O", 0.6812, 0.4112, 0.2843], ["O", 0.494, 0.0299, 0.8651], ["O", 0.1177, 0.4103, 0.9816], ["O", 0.6859, 0.7446, 0.8459], ["Ho", 0.8033, 0.1153, 0.7967], ["Ho", 0.1627, 0.4623, 0.1652], ["Ho", 0.8137, 0.7885, 0.4189], ["Ho", 0.5133, 0.4518, 0.1833], ["N", 0.94, 0.6092, 0.0616], ["Ho", 0.3028, 0.3827, 0.9182], ["Ho", 0.2908, 0.064, 0.9042], ["O", 0.7135, 0.8084, 0.1091], ["Ho", 0.7361, 0.2408, 0.2029], ["O", 0.6444, 0.5121, 0.5651], ["Ho", 0.2607, 0.2127, 0.6196], ["O", 0.6038, 0.33, 0.0719], ["Ho", 0.0556, 0.0183, 0.5752], ["Zr", 0.49, 0.2505, 0.4485], ["O", 0.8556, 0.3569, 0.0924], ["Ho", 0.0497, 0.7165, 0.1827], ["N", 0.977, 0.7636, 0.8153], ["O", 0.4413, 0.7615, 0.9007], ["O", 0.7066, 0.7629, 0.5855], ["O", 0.4494, 0.8489, 0.6289], ["O", 0.2127, 0.8233, 0.2334], ["O", 0.9558, 0.0148, 0.7381], ["Ho", 0.5557, 0.6075, 0.8966], ["O", 0.886, 0.4451, 0.5741], ["O", 0.1854, 0.6399, 0.0591], ["O", 0.94, 0.4181, 0.3298], ["Ho", 0.5549, 0.1881, 0.9663], ["Ho", 0.5729, 0.3862, 0.6935], ["Ho", 0.8299, 0.521, 0.1988], ["O", 0.88, 0.9507, 0.5158], ["Zr", 0.0746, 0.7075, 0.6553], ["O", 0.5962, 0.1579, 0.3303], ["O", 0.7116, 0.9432, 0.3217], ["Ho", 0.819, 0.8668, 0.6955]]}, "run_times": ["r²SCAN and HSE06 on the channel's crystal in our DFT code (4 atoms): 11 s on 16 vCPUs (Intel Xeon).", "melt, quench and vibrations of the glass with PET-MAD, 6 runs (99 atoms): 1,332 to 1,578 s each on 4 vCPUs (AMD EPYC).", "r²SCAN relaxation of the glass in our DFT code, 6 runs (99 atoms): 191 to 826 s each on 16 vCPUs (Intel Xeon).", "levels of the glass in our DFT code, once with HSE06 and twice with dielectric-dependent PBE0, 6 runs (99 atoms): 366 to 598 s each on 16 vCPUs (Intel Xeon).", "melt and quench of the insulator on the channel with PET-MAD, 10 runs (282 atoms): 505 to 1,393 s each on 16 vCPUs (AMD EPYC, Intel Xeon).", "r²SCAN relaxation of the stack in our DFT code, 10 runs (372 atoms): 559 to 1,793 s each on 16 vCPUs (Intel Xeon)."]}